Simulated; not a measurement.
{"formula": "C13H14Cl2CoN2", "space_group": "Imm2", "property": "electric field gradients and quadrupole couplings", "method": {"name": "r²SCAN+rVV10", "program": "dft", "known_error": "In our tests on 74 crystals, none a known magnet or with a U, 83 quadrupole couplings lay typically 10% from the measured ones, but small ones can be far off, and in four salts with nearly degenerate d orbitals Fe's Mössbauer splittings were mostly 1.6 to 3 times too large."}, "notes": ["The gradients are for atoms at rest. Vzz is the tensor's principal value of largest size. A coupling is the size of eQVzz/h, for the isotope's tabulated quadrupole moment Q (Stone, IAEA, INDC(NDS)-0833, 2021). A site's number counts its element's sites in the structure's order.", "The gradients are those of the magnetic state, whose order, uneven filling of the orbitals or slight distortion can give a site a gradient or an asymmetry that the structure's symmetry forbids. Where it makes a site's atoms differ, the largest is given. An NQR line leaves out the hyperfine field of that order, which would split it.", "Our tests had no ²H, and no ¹⁴N in a molecule. Where water or a CH₃, NH₃ or NH₄ group turns, a measured coupling is an average, and can be far smaller.", "The remaining notes are on the crystal's structure and ground state.", "Without a U, the gap in r²SCAN+rVV10 of a compound with moments on an open d shell can be several times too narrow.", "r²SCAN+rVV10 can choose the wrong magnetic order, or give one to a crystal that really has none."], "values": {"sites": {"N": {"Vzz_1e21_V_per_m2": -5.58, "asymmetry": 0.42, "isotope": "14N", "quadrupole_coupling_size_MHz": 2.76, "highest_NQR_line_MHz": 2.36}, "H1": {"Vzz_1e21_V_per_m2": 2.71, "asymmetry": 0.01, "isotope": "2H", "quadrupole_coupling_size_MHz": 0.188, "highest_NQR_line_MHz": 0.141}, "H2": {"Vzz_1e21_V_per_m2": 3.3, "asymmetry": 0.11, "isotope": "2H", "quadrupole_coupling_size_MHz": 0.228, "highest_NQR_line_MHz": 0.178}, "H3": {"Vzz_1e21_V_per_m2": 2.88, "asymmetry": 0.09, "isotope": "2H", "quadrupole_coupling_size_MHz": 0.199, "highest_NQR_line_MHz": 0.154}, "H4": {"Vzz_1e21_V_per_m2": 2.81, "asymmetry": 0.08, "isotope": "2H", "quadrupole_coupling_size_MHz": 0.194, "highest_NQR_line_MHz": 0.149}, "Co": {"Vzz_1e21_V_per_m2": -3.28, "asymmetry": 0.38, "isotope": "59Co", "quadrupole_coupling_size_MHz": 33.3, "highest_NQR_line_MHz": 7.04}, "C1": {"Vzz_1e21_V_per_m2": -1.15, "asymmetry": 0.54}, "C2": {"Vzz_1e21_V_per_m2": -2.93, "asymmetry": 0.16}, "C3": {"Vzz_1e21_V_per_m2": 2.78, "asymmetry": 0.31}, "C4": {"Vzz_1e21_V_per_m2": 2.29, "asymmetry": 0.31}, "C5": {"Vzz_1e21_V_per_m2": 2.85, "asymmetry": 0.09}, "Cl": {"Vzz_1e21_V_per_m2": 8.53, "asymmetry": 0.11, "Vzz_axis": "towards a neighbouring Co", "isotope": "35Cl", "quadrupole_coupling_size_MHz": 16.9, "highest_NQR_line_MHz": 8.44}}}, "structure": {"cell": {"a": 11.464, "b": 12.582, "c": 4.319}, "sites": [["N", "4d", 0, 0.1389, 0], ["H", "4c", 0.4228, 0, 0.4584], ["H", "8e", 0.0713, 0.1376, 0.8584], ["H", "8e", 0.1869, 0.2387, 0.2233], ["H", "8e", 0.1863, 0.3932, 0.5804], ["Co", "2a", 0, 0, 0.244], ["C", "2b", 0, 0.5, 0.8103], ["C", "4d", 0, 0.2292, 0.2018], ["C", "4d", 0, 0.4022, 0.6086], ["C", "8e", 0.1051, 0.2721, 0.3036], ["C", "8e", 0.1045, 0.3582, 0.5048], ["Cl", "4c", 0.1657, 0, 0.5235]], "relaxed_in": "r²SCAN+rVV10", "starting_structure": "a measured one from the Crystallography Open Database"}, "ground_state": {"method": "r²SCAN+rVV10", "program": "dft", "energy_above_hull_meV_per_atom": 147, "magnetic_order": "antiferromagnetic"}, "notes_on_the_results": {"notes": ["Among the atoms of Cl, Vzz lies along 2 different directions.", "By Löwdin's projections, Cl's p orbital along the axis of Vzz holds 1.79 electrons, and the two across it 1.93 each on average. These counts move charge from anions to cations, so they compare only between sites with like neighbours, and to about 0.03 electron. In our tests an imbalance of under 0.2 electron followed the gradient poorly.", "The remaining notes are on the crystal's structure and ground state.", "Its volume ends 5% smaller than in the measured structure from which it began. The calculation leaves out thermal and zero-point expansion."]}, "run_times": {"this_property": ["r²SCAN+rVV10 single point with electric field gradients (64 atoms, 90 k-points, spin-polarised): 2.4 min on 16 vCPUs (AMD EPYC).", "r²SCAN+rVV10 single point (64 atoms, 90 k-points, spin-polarised): 3.1 min on 16 vCPUs (AMD EPYC).", "Together these used 88 vCPU-minutes."]}}